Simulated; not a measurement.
{"formula": "ZrW2O8", "space_group": "P2_13", "property": "Seebeck coefficient against doping and temperature", "of": {"carriers": "holes"}, "method": {"name": "Boltzmann equation at a constant relaxation time, on r²SCAN's bands with spin–orbit coupling", "program": "The DFT code and BoltzTraP2 26.3.1", "known_error": "In our only tests with gaps over 1 eV in r²SCAN, on three oxides and TiCoSb, whose gaps reach 2.2 eV, it fell short of all 14 measured coefficients, typically by a third. Our checks add no k-points between the lines that a note describes, so a value can occasionally be off by several times what they show, above all where many bands cross near an edge, as in a supercell."}, "notes": ["Each mass is that of one parabolic band with as many holes and the same conductivity or Seebeck coefficient.", "While one sign of carrier conducts, the coefficient depends on how the relaxation time changes with energy, and not on its length. The second set of values has scattering in proportion to the density of states, which in doped crystals missed measurements by more, nearly always falling short, and sometimes had the wrong sign.", "Doping only moves the Fermi level in the static crystal's bands, which is crude at 10²¹ per cm³. Phonon drag and polarons are left out, and whether the crystal can be so doped or so heated isn't calculated.", "The remaining notes are on the crystal's structure and ground state.", "In a wide-gap oxide of Ti, V, Nb, Ta, Mo or W, the gap in r²SCAN is typically 0 to 15% below the measured edge of absorption, by our tests."], "caution": "Some of these results are doubtful; see the notes after them.", "values": {"net_doping_per_cm3": [1e+18, 1e+19, 1e+20, 1e+21], "seebeck_coefficient_microvolt_per_K": {"300 K": [757, 559, 361, 167], "600 K": [799, 601, 402, 201], "900 K": [817, 619, 420, 218]}, "seebeck_coefficient_with_scattering_by_density_of_states_microvolt_per_K": {"300 K": [718, 520, 323, 142], "600 K": [796, 597, 399, 204], "900 K": [825, 627, 428, 229]}, "conductivity_over_relaxation_time_1e18_per_ohm_m_s": {"300 K": [0.0038, 0.037, 0.37, 3.3], "600 K": [0.0024, 0.024, 0.23, 2.2], "900 K": [0.0017, 0.017, 0.17, 1.6]}, "fermi_level_below_the_valence_band_top_eV": {"300 K": [-0.17, -0.12, -0.05, 0.01], "600 K": [-0.4, -0.28, -0.16, -0.04], "900 K": [-0.64, -0.46, -0.28, -0.09]}, "conductivity_mass_in_electron_masses": {"300 K": [7.5, 7.5, 7.6, 8.6], "600 K": [12, 12, 12, 13], "900 K": [16, 16, 17, 18]}, "seebeck_mass_in_electron_masses": {"300 K": [7.7, 7.7, 7.7, 7.1], "600 K": [5.3, 5.3, 5.3, 4.8], "900 K": [4.1, 4.1, 4.1, 3.7]}, "highest_power_factor_over_relaxation_time_1e10_W_per_m_K2_s": {"300 K": 9.2, "600 K": 8.7, "900 K": 7.5}, "doping_at_that_power_factor_per_cm3": {"300 K": 8e+20, "600 K": 1e+21, "900 K": 1e+21}, "seebeck_coefficient_at_that_power_factor_microvolt_per_K": {"300 K": 186, "600 K": 201, "900 K": 218}, "gap_of_these_bands_eV": 4.12}, "structure": {"cell": {"a": 9.21}, "sites": [["Zr", "4a", 0.2516, 0.2516, 0.2516], ["W", "4a", 0.5914, 0.5914, 0.5914], ["W", "4a", 0.8497, 0.8497, 0.8497], ["O", "4a", 0.484, 0.484, 0.484], ["O", "4a", 0.7409, 0.7409, 0.7409], ["O", "12b", 0.036, 0.8064, 0.8166], ["O", "12b", 0.0442, 0.3036, 0.188]], "relaxed_in": "r²SCAN", "starting_structure": "a measured one from the Crystallography Open Database"}, "ground_state": {"method": "r²SCAN", "program": "dft", "energy_above_hull_meV_per_atom": 47, "magnetic_order": "none"}, "notes_on_the_results": {"notes": ["The holes are so heavy that they may hop rather than move in bands, which the calculation assumes.", "The bands have a gap of 4.12 eV, against a gap of 4.16 eV without spin–orbit coupling.", "Within 0.3 eV of their top, the valence bands have maxima at R (one valley, shared by 3 bands), at R (one valley, 0.02 eV lower), at Γ (one valley, in one spin–orbit branch, 0.17 eV lower), at X (3 valleys, shared by 3 bands of one spin, 0.21 eV lower) and further off at other points. Valleys with a barrier of under 15 meV between them count as one. Where the coupling parts the spins, a valley that is named for a point may lie beside it. Where two bands cross, the interpolation can make the crossing look like a valley.", "The sums count the calculated bands' states within 1.2 eV of the band edges, with BoltzTraP2's limit on the Fermi function's argument (fd._FD_XMAX) set to 60. For the second set, our script finds the mean squared velocity at each energy in bins of 0.005 meV, on up to eight randomly shifted k-meshes.", "BoltzTraP2 interpolated the bands from 102 k-points that symmetry leaves distinct, and misses further points near the edges by about 1 meV. The crystal's lattice planes lie up to 9.2 Å apart, so each k-point near a band edge was put on a line of 12 across the zone, at right angles to those planes. As a check, the sums were repeated with lines of half as many, with other random shifts. That changes the given tables of Seebeck coefficients and conductivities by 1% or less, with a coefficient's size taken as at least 86 μV/K and at most 500.", "The highest power factor is sought among the dopings of 10¹⁷ to 10²¹ per cm³ that give the coefficient the carriers' own sign, and leave the Fermi level within 0.5 eV of the gap. At 600 and 900 K it is still rising at one of those limits.", "The remaining notes are on the crystal's structure and ground state.", "Another structure of this formula, one built by analogy with a form of ZrMo₂O₈, in space group C2/m, lies 5 meV per atom below the crystal."]}, "run_times": {"this_property": ["r²SCAN+SOC single point with band energies, 2 runs (44 atoms, 3×3×3 k-mesh): 46 s (bands at 8 k-points) and 3.0 min (bands at 54 k-points) on 16 vCPUs (AMD EPYC).", "r²SCAN+SOC single point with band energies (44 atoms, 3×3×3 k-mesh, bands at 74 k-points): 8.1 min on 16 vCPUs (Intel Xeon).", "BoltzTraP2, band interpolation and Boltzmann transport, 2 runs (44 atoms, 88 bands): 41 s (102 irreducible k-points) and 42 s (35 irreducible k-points) on 4 vCPUs (AMD EPYC).", "BoltzTraP2, band interpolation and search for valleys (44 atoms, 88 bands, 34 irreducible k-points): 2 s on 4 vCPUs (AMD EPYC).", "Together these used 3.3 vCPU-hours."]}}